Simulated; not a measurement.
{"formula": "Ba3(AsO4)2", "space_group": "R-3m", "property": "lattice thermal conductivity", "of": {"temperature_K": 300}, "method": {"name": "the phonons' Boltzmann equation with three-phonon, four-phonon and isotope scattering, and wave-like tunnelling between branches, on forces from r²SCAN", "program": "The DFT code, phono3py 4.13 and FourPhonon 1.3, with our own scripts for the force constants", "known_error": "In our test of r²SCAN near 300 K on 7 crystals with such strongly damped phonons, it was typically a factor of 1.4 from the measured value, and mostly too low."}, "notes": ["The conductivity is a mean over directions, for the perfect lattice as it is at 0 K, whether or not that survives to this temperature.", "The force constants were fitted to the forces in 88 randomly displaced supercells, with Born charges found by perturbation theory with r²SCAN.", "The strongest bonds set the cubic forces' share, which says little of a loosely held atom.", "The carriers' medians are weighted by the heat that each mode carries, and that of the free path needn't be the product of the other two. These medians follow whichever modes still carry the heat, so more scattering can raise them.", "Branches are counted from the lowest at each wavevector.", "The phonons' mesh has 729 wavevectors, and a listed mode's share of the heat is that of all its equivalent wavevectors together. The modes nearest Γ also stand for the longer waves that the mesh misses, so their shares, and those of the lowest frequencies, depend on the mesh. The four-phonon rates are sampled at random, so the lifetime and share of a mode that is scattered mostly that way can be far off.", "Tunnelling between branches is in the conductivity, and is left out of the shares of the heat and of the medians.", "The grains' walls are taken to scatter every phonon. The values by axis within one grain have the bulk crystal's tunnelling.", "An element's sites are numbered in the order in which the structure lists them.", "Wavevectors q are in the reciprocal axes of the conventional cell.", "The remaining notes are on the crystal's structure and ground state.", "The gap in r²SCAN is typically 20 to 30% too narrow, by our tests."], "caution": "Some of these results are doubtful; see the notes after them.", "values": {"conductivity_W_per_m_K": 1.4, "conductivity_by_axis_W_per_m_K": {"a": 1.3, "b": 1.3, "c": 1.6}, "isotopically_pure_conductivity_W_per_m_K": 1.4, "conductivity_in_100_nm_grains_W_per_m_K": 1.2, "conductivity_by_axis_within_one_100_nm_grain_W_per_m_K": {"a": 1.1, "b": 1.1, "c": 1.4}, "frequency_below_which_heat_is_carried_in_100_nm_grains_cm-1": {"50%": 65, "90%": 355}, "percent_of_heat_by_the_lowest_three_branches_in_100_nm_grains": 44, "lattice_thermal_diffusivity_mm2_per_s": 0.7, "isochoric_heat_capacity_MJ_per_m3_K": 2.06, "heat_carriers": {"median_free_path_nm": 8.2, "median_speed_km_per_s": 2.3, "median_lifetime_ps": 2.9, "percent_of_heat_capacity_that_carries_half_the_heat": 0.87}, "frequency_below_which_heat_is_carried_cm-1": {"50%": 53, "90%": 205}, "percent_of_heat_by_frequency_cm-1": {"0 to 50": 48, "50 to 100": 27, "100 to 150": 10, "150 to 200": 4, "200 to 250": 0, "250 to 300": 0, "300 to 350": 1, "350 to 400": 3, "400 to 450": 4, "over 450": 2}, "percent_of_heat_by_branch": {"1": 13, "2": 24, "3": 17, "4": 6, "5": 9, "6": 5, "7 to 39": 28}, "modes_that_carry_the_most_heat": [{"branch": 3, "at": "q = (1/9, 0, 0)", "equivalent_wavevectors": 6, "frequency_cm-1": 33, "speed_km_per_s": 4.4, "lifetime_ps": 12, "percent_of_heat": 6.5}, {"branch": 2, "at": "q = (1/9, 0, 0)", "equivalent_wavevectors": 6, "frequency_cm-1": 19, "speed_km_per_s": 2.6, "lifetime_ps": 27, "percent_of_heat": 5.3}, {"branch": 3, "at": "q = (0, 0, 1/3)", "equivalent_wavevectors": 2, "frequency_cm-1": 28, "speed_km_per_s": 5.2, "lifetime_ps": 20, "percent_of_heat": 3.6}, {"branch": 2, "at": "q = (1/9, 0, 1/3)", "equivalent_wavevectors": 6, "frequency_cm-1": 25, "speed_km_per_s": 2.7, "lifetime_ps": 21, "percent_of_heat": 3.5}, {"branch": 2, "at": "q = (0, 1/9, 1/3)", "equivalent_wavevectors": 6, "frequency_cm-1": 24, "speed_km_per_s": 2.6, "lifetime_ps": 21, "percent_of_heat": 3.2}, {"branch": 3, "at": "q = (1/9, 0, 1/3)", "equivalent_wavevectors": 6, "frequency_cm-1": 41, "speed_km_per_s": 4.4, "lifetime_ps": 7.2, "percent_of_heat": 3.2}, {"branch": 1, "at": "q = (1/9, 0, 0)", "equivalent_wavevectors": 6, "frequency_cm-1": 17, "speed_km_per_s": 2.3, "lifetime_ps": 17, "percent_of_heat": 2.5}, {"branch": 1, "at": "q = (0, 0, 1/3)", "equivalent_wavevectors": 2, "frequency_cm-1": 13, "speed_km_per_s": 2.5, "lifetime_ps": 47, "percent_of_heat": 2.0}], "heat_capacity_weighted_anharmonic_linewidth_percent_of_frequency": 4.9, "that_linewidth_without_four_phonon_scattering_percent": 2.7, "cubic_forces_at_classical_thermal_displacements_percent_of_harmonic": 17, "four_phonon_percent_of_heat_carrying_phonons_scattering": 26, "tunnelling_percent_of_conductivity": 19}, "structure": {"cell": {"a": 5.783, "c": 21.291}, "sites": [["Ba", "3a", 0, 0, 0], ["Ba", "6c", 0, 0, 0.2061], ["As", "6c", 0, 0, 0.4071], ["O", "6c", 0, 0, 0.3279], ["O", "18h", 0.1595, 0.8405, 0.5659]], "relaxed_in": "r²SCAN", "starting_structure": "a measured one from the Crystallography Open Database"}, "ground_state": {"method": "r²SCAN", "program": "dft", "energy_above_hull_meV_per_atom": 0, "magnetic_order": "none"}, "notes_on_the_results": {"notes": ["The conductivity would be 42% higher without four-phonon scattering, and unchanged in the relaxation-time approximation.", "Our own correction for the longest sound waves, which phono3py's mesh samples poorly, gives 11% of the conductivity.", "Tunnelling isn't calculated again for the mean values without four-phonon scattering, with one isotope of each element and in grains, but is held at 0.27 W/(m K).", "By the fitted force constants, the lowest optical mode at Γ is 51 cm⁻¹, moving the atoms mostly perpendicular to c, with 67% of its kinetic energy on Ba (62% on Ba1) and 29% on O (24% on O1); and the lowest mode of the waves that double the cell, at q = (0, 0, 3/2), is 38 cm⁻¹, moving the atoms mostly perpendicular to c, with 69% of its kinetic energy on Ba (69% on Ba1) and 30% on O (22% on O1). Under 40 cm⁻¹ the fit can be off by tens of cm⁻¹, and can hide a weak instability.", "At 300 K its phonons are strongly damped. Heat then also shifts their frequencies, which is left out, and can change the value by a third or more.", "A separate calculation of its harmonic spectrum, by frozen waves, found no imaginary mode at its own wavevectors."]}, "run_times": {"this_property": ["Drawing of randomly displaced supercells: 2 s on 4 vCPUs (AMD EPYC).", "r²SCAN single point, 26 runs: from 16 s (39 atoms, 6 k-points) to 26 s (52 atoms, 6 k-points) on 4 vCPUs (AMD EPYC), summing to 8.9 min.", "r²SCAN single point, 66 runs: from 8 s (39 atoms, 12 k-points) to 24 s (65 atoms, 2×2×2 k-mesh) on 16 vCPUs (AMD EPYC), summing to 15 min.", "r²SCAN DFPT permittivity and Born charges with their ground state (13 atoms, 4×4×4 k-mesh, further k-points of its own for the field's response): 12 s on 16 vCPUs (AMD EPYC).", "phono3py and FourPhonon, phonon Boltzmann transport with three-phonon scattering and randomly sampled four-phonon processes, after a fit of force constants to given forces (13 atoms, 729 three-phonon q-points): 4.2 min on 16 vCPUs (AMD EPYC).", "Together these used 5.7 vCPU-hours."]}}